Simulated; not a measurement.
{"formula": "PtCu3", "space_group": "I4/mmm", "property": "plasma frequency and Fermi velocity", "method": {"name": "r²SCAN", "program": "The DFT code and BoltzTraP2 26.3.1", "known_error": "In our tests on 28 metals, its plasma frequencies missed the measured ones by 13% in the median and were mostly too high, most of all in the magnets Fe and FeSn, at 1.7 and 2.6 times the measured."}, "notes": ["BoltzTraP2 interpolated the bands from 525 irreducible k-points. The sums over the Fermi surface are at 300 K, without spin–orbit coupling. The plasma frequency is Drude's, unscreened. All electrons are taken to have one mean free path λ, which isn't calculated. Correlations that make electrons heavier are left out."], "structure": {"cell": {"a": 3.72, "c": 14.45}, "sites": [["Pt", "4e", 0, 0, 0.1248], ["Cu", "4c", 0, 0.5, 0], ["Cu", "4d", 0, 0.5, 0.25], ["Cu", "4e", 0, 0, 0.3743]], "relaxed_in": "r²SCAN", "starting_structure": "a calculated one from the Alexandria database"}, "values": {"plasma_frequency_eV": 5.48, "rms_fermi_velocity_1e5_m_per_s": 7.1, "resistivity_times_mean_free_path_1e-16_ohm_m2": 12.9, "lowest_plasma_frequency_eV": 5.26, "highest_plasma_frequency_eV": 5.59, "resistivity_times_mean_free_path_along_best_axis_1e-16_ohm_m2": 12.5, "resistivity_times_mean_free_path_along_worst_axis_1e-16_ohm_m2": 13.8}, "ground_state": {"method": "r²SCAN", "program": "dft", "energy_above_hull_meV_per_atom": 0, "magnetic_order": "none"}, "notes_on_the_results": {"notes": ["The plasma frequency is 5.59 eV in the ab plane and 5.26 along c, with a root mean square of 5.48. On their own k-mesh, these sums have 0.29 states per eV and atom at the Fermi level.", "The resistivity times λ is 12.5 × 10⁻¹⁶ Ω m² in the ab plane and 13.8 along c, with a harmonic mean of 12.9."]}, "run_times": {"this_property": ["r²SCAN single point with band energies, 2 runs (8 atoms, 512 k-points): 15 s (bands at 87 k-points) and 19 s (bands at 180 k-points) on 4 vCPUs (AMD EPYC).", "r²SCAN single point with band energies, 3 runs (8 atoms, 512 k-points): from 13 s to 17 s (both of those: bands at 320 k-points) on 16 vCPUs (AMD EPYC), summing to 46 s.", "BoltzTraP2, band interpolation and Boltzmann transport, 3 runs (8 atoms): from 14 s (8 bands, 180 irreducible k-points) to 22 s (7 bands, 525 irreducible k-points) on 4 vCPUs (AMD EPYC), summing to 52 s.", "Together these used 18 vCPU-minutes."]}}